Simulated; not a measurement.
{"formula": "KMgF3", "space_group": "Pm-3m", "property": "point defect", "of": {"defect": "Sc on Mg's site"}, "method": {"name": "r²SCAN supercell at one k-point, searched from several starting structures in PBEsol, relaxed in VASP, given its energies by single points in our DFT code, corrected for its size, and set against HSE06's band edges", "program": "VASP 6.6.1 for the supercells' structures, with our DFT code for their energies, our DFT code for the band edges and the permittivity, and pydefect 0.10.1 for the correction", "known_error": "Twenty donors' levels were 0.15 eV from measured ones on average, but the seven deeper than 0.1 eV were 0.4 off and the worst 1.4; formation energies were 0.5 eV off for Schottky and Frenkel pairs, nearly all in halides, and a like calculation of neutral oxygen vacancies was 0.8 eV off. All those tests but the oxygen vacancies' had VASP's energies for the supercells, and not our DFT code's. The cells weren't relaxed again in our DFT code, which would usually change the energies only slightly. A capture's relaxation and emission peak are more sensitive to that."}, "notes": ["Charges from +1 to −1 were calculated, in a supercell of 60 atoms whose images lie 9.8 Å apart. There, at one mean-value k-point, away from Γ, VASP relaxed twelve defect structures with PBEsol, and then, with r²SCAN, the best at each charge that the defect held. A relaxation stops, often at its first step in the second functional, once it is predicted to gain under 4 meV more in the first or 8 meV in the second, and that gain is counted. One that runs out of steps may have up to 50 meV left. The size correction (after Kumagai and Oba) uses a static permittivity of 6.2.", "Where Sc has a partly filled d or f shell, its levels are less sure, since r²SCAN misplaces such a shell.", "The remaining notes are on the crystal's structure and ground state.", "The gap of a halide in r²SCAN is typically 25 to 35% too narrow, by our tests."], "caution": "Some of these results are doubtful; see the notes after them.", "values": {"host_band_gap_eV": 9.61, "stable_charges": [1, 0], "transition_levels": [{"charges": "+1/0", "above_valence_band_eV": 8.09, "below_conduction_band_eV": 1.51}], "formation_energy_with_fermi_level_at_valence_band_top_eV": {"+1": -6.83, "0": 1.26, "-1": 11.61}, "formation_energy_with_fermi_level_in_mid_gap_eV": -2.03, "growth_for_these_energies": {"favours_the_defect": "most", "chemical_potentials_from_elements_at_0_K_eV": {"Sc": 0.0, "Mg": -0.22}, "in_equilibrium_with": ["elemental Sc", "solid K₂ScF₅ (structure by analogy)", "solid KSc₂F₇ from the Materials Project"]}, "unpaired_electrons": {"+1": 0, "0": 1}, "capture_of_a_carrier": {"charge_before": 0, "captures": "hole", "zero_phonon_line_eV": 8.09, "relaxation_energy_eV": 1.69, "mean_phonon_energy_meV": 58, "huang_rhys_factor": 29.0, "classical_barrier_to_nonradiative_capture_eV": 6.05, "emission_peak_if_radiative_eV": 6.4, "emission_width_at_300_K_eV": 0.82}}, "structure": {"cell": {"a": 3.981}, "sites": [["K", "1a", 0, 0, 0], ["Mg", "1b", 0.5, 0.5, 0.5], ["F", "3c", 0, 0.5, 0.5]], "relaxed_in": "r²SCAN", "starting_structure": "a measured one from the Crystallography Open Database"}, "ground_state": {"method": "r²SCAN", "program": "our DFT code", "energy_above_hull_meV_per_atom": 0, "magnetic_order": "none"}, "notes_on_the_results": {"notes": ["Aligned by the mean electrostatic potential, HSE06's valence-band top lies 1.09 eV below r²SCAN's, and its conduction-band bottom 0.22 eV above r²SCAN's, whose gap is 8.30 eV with the supercell's settings. Unless it is said below, a deep level stays put while those edges move, so its depth changes by that edge's shift.", "The formation energies and levels are from single points in our DFT code with r²SCAN, at the same k-point, on the structures that VASP relaxed: the perfect cell's and the defect's at charges of +1, 0 and −1. The elements' energies are our DFT code's too, as the chemical potentials are. The structures, the spins, the orbitals that decide which states count and the relaxation that follows a capture are VASP's. So are r²SCAN's own gap and band edges above, and the energy by which the perfect crystal traps a carrier, which therefore compares only roughly with the energies here.", "At a charge of +1, it has 6 F at 2.02 Å, where Mg had 6 F at 1.99 Å. At a charge of 0, with one unpaired electron and 89% of the atoms' spin on one Sc, it has 6 F at 2.12 Å, where Mg had 6 F at 1.99 Å.", "At a charge of 0 the defect can capture a hole from the valence-band top, which frees 8.09 eV. The atoms then move, by 2.2 amu^½ Å in mass-weighted distance, and give 1.69 eV to phonons, so the emission peaks at 6.40 eV. Of that relaxation, 0.69 eV is the correction for the cell's size, mostly for the ions' polarisation beyond it. The motion and its forces are only those within the cell. By the forces that set off that motion, the phonons' mean energy is 58 meV, and so the Huang–Rhys factor is 29. That makes the band 0.74 eV wide at half its height in the cold, and 0.82 eV at 300 K. The two states' parabolas cross 6.0 eV up, which is the classical barrier to capture without light. Any error in HSE06's gap passes into these energies. Stiff modes rule the phonons' mean energy, so the Huang–Rhys factor is a lower bound. The hole is taken from its band's edge, though by this method it first traps itself in this crystal, by 1.33 eV, which would lower the zero-phonon line by as much. In our tests in GaN, this method's emission peaks were 0.15 to 0.9 eV too low.", "F₂ is taken as no richer than at 1000 K and 1 bar, and all else is at 0 K. With the Fermi level less than 6.83 eV above the valence-band top its energy is below zero, so it would form until it had pushed the Fermi level back.", "Only the nearest neighbours are listed, so longer bonds may be left out. HSE06 often makes so wide a gap too narrow, by a few tenths of an eV or, in the widest, by over 2 eV, so levels may lie further from one edge or both than is given, and one just inside the true gap may be missed. The edges' error also passes into the formation energies of charged states, and of those with a shallow or localised carrier."]}, "run_times": {"this_property": ["Our DFT code, r²SCAN single point (5 atoms, 128 k-points): 5 s on 4 vCPUs (AMD EPYC).", "Our DFT code, HSE06 single point with band energies (5 atoms, 5×5×5 k-mesh, bands at 1 k-point): 14 s on 16 vCPUs (AMD EPYC).", "Our DFT code, r²SCAN single point with band energies (5 atoms, 250 k-points, bands at 4 k-points): 5 s on 4 vCPUs (AMD EPYC).", "Our DFT code, r²SCAN DFPT Γ-point phonons, permittivity and Born charges with their ground state (5 atoms, 128 k-points, further k-points of its own for the field's response): 13 s on 4 vCPUs (AMD EPYC).", "pydefect, finite-size charge corrections, 14 runs: 2 to 3 s each on 4 vCPUs (AMD EPYC), summing to 30 s.", "Our DFT code, r²SCAN single point, 4 runs (60 atoms, 1 k-point): from 11 s to 52 s (spin-polarised) on 4 vCPUs (Intel Xeon), summing to 2.1 min.", "Its runs, timed or not, include those on the perfect crystal, and any on an element, but not those behind its hull of competing phases."]}}